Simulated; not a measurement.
{"formula": "SbSeS5", "space_group": "P1", "property": "Bader charges", "method": {"name": "r²SCAN+rVV10, with Bader's analysis of the density", "program": "our DFT code", "known_error": "In our tests on over 100 crystals, our DFT code's and VASP's mean charges of an element differed by 0.01 e in the median, and by about 0.3 e at most, in perchlorates, where our DFT code's match a calculation with all the electrons."}, "notes": ["Sites are numbered by element in the order of the structure's list, and are given only where an element's atoms differ by 0.05 e or more.", "A Bader charge is not an oxidation state: in a salt it's usually smaller, and in an alloy it also counts how the atoms share the space.", "Our own script averages the atoms' charges, and gives any maximum of the density on a bond between two like atoms of a non-metal or metalloid to those atoms.", "The values leave out spin–orbit coupling.", "The remaining notes are on the crystal's structure and ground state.", "The gap in r²SCAN+rVV10 is typically 20 to 30% too narrow, by our tests."], "caution": "The crystal's structure or ground state is in some doubt; see the notes after the results.", "structure": {"cell": {"a": 6.346, "b": 7.174, "c": 9.685, "alpha": 68.86, "beta": 75.93, "gamma": 78.93}, "sites": [["Sb", "1a", 0, 0, 0], ["Sb", "1a", 0.3281, 1.0603, 0.282], ["Se", "1a", 0.1411, 0.1868, 0.5939], ["Se", "1a", 0.8353, 0.6874, 0.5492], ["S", "1a", -0.0565, -0.0406, 0.7675], ["S", "1a", 0.3806, 0.0939, -0.1107], ["S", "1a", 0.5125, 0.9137, 0.0753], ["S", "1a", 0.3535, 0.7039, 0.4556], ["S", "1a", 0.5756, 0.4494, 0.2105], ["S", "1a", 0.4749, 0.6906, 0.6359], ["S", "1a", 0.5967, 0.447, -0.0062], ["S", "1a", 0.6552, 1.1477, 0.3288], ["S", "1a", 0.9225, 0.3727, -0.0781], ["S", "1a", 0.9187, 0.4301, 0.4647]], "relaxed_in": "r²SCAN+rVV10", "starting_structure": "a calculated one from the Alexandria database"}, "values": {"mean_charges_e": {"Sb": 1.15, "Se": 0.25, "S": -0.28}, "charges_of_unlike_sites_e": {"S1": -0.49, "S2": -0.36, "S3": -0.43, "S4": -0.37, "S5": -0.02, "S6": -0.1, "S7": -0.03, "S8": -0.41, "S9": -0.35, "S10": -0.24}, "mean_basin_volumes_Å3": {"Sb": 28.4, "Se": 27.2, "S": 27.7}}, "ground_state": {"method": "r²SCAN+rVV10", "program": "our DFT code", "energy_above_hull_meV_per_atom": 106, "magnetic_order": "none"}, "notes_on_the_results": {"notes": ["The basins leave out 2% of the cell, where the density is under 0.001 electrons per bohr³.", "The remaining notes are on the crystal's structure and ground state.", "The crystal's relaxation moved far from the starting structure."]}, "run_times": {"this_property": ["Our DFT code, r²SCAN+rVV10 single point with Bader charges (14 atoms, 120 k-points): 23 s on 16 vCPUs (AMD EPYC)."]}}